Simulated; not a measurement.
{"formula": "YNb2O5N", "space_group": "P1", "property": "relaxed structure and formation energy", "method": {"name": "r²SCAN", "program": "dft", "known_error": "On oxides and halides in our tests, it missed measured formation enthalpies by 0.07 eV per atom and volumes by 1% on average. Its competing phases and elements may have used any of our builds. Put on one zero, their energies agreed within 0.13 meV per atom in nine of ten, but about one magnetic run in fifty ended in another state."}, "notes": ["The hull is built from a list of measured and predicted phases of these elements, in the same method. Most of those were relaxed by a learned potential and then loosely by DFT, which in a few left the potential's cell as it was.", "In our tests the cohesive energies of 22 transition metals missed by 0.4 eV per atom on average, and a compound carries its elements' errors in proportion.", "A label such as Y1 counts that element's sites, in the structure's order.", "The formation energy is relative to hcp Y (ferromagnetic in r²SCAN, unlike the real metal; the moments lower that metal by about 40 meV per Y atom), bcc Nb, O₂ molecules and N₂ molecules.", "The relaxed crystal is itself among the listed phases, one from the Materials Project.", "The gap in r²SCAN is typically 20 to 30% too narrow, by our tests."], "values": {"formation_energy_eV_per_atom": -2.913, "energy_above_hull_meV_per_atom": 59, "cohesive_energy_eV_per_atom": 6.91, "band_gap_eV": 2.81, "gap_is_direct": true, "least_direct_gap_eV": 2.81, "density_g_per_cm3": 5.55, "volume_Å3_per_atom": 12.26, "magnetic_order": "none", "dimensions_of_bonding": 3, "is_polar": true, "nearest_neighbours_Å": {"Nb–N": 1.77, "Nb–O": 1.82, "Y–O": 2.26}, "neighbours": {"Y1 and Y4": "8 O at 2.26 to 2.62 Å", "Y2 and Y3": "6 O at 2.29 to 2.72 Å and 2 N at 2.31 to 2.54 Å", "Nb1 and Nb6": "6 O at 1.83 to 2.35 Å [NbO₆ octahedron, uneven bonds, angles 71 to 105°]", "Nb2": "2 N at 1.77 and 2.05 Å and 4 O (3 at 1.99 to 2.13 and 1 at 2.49 Å) [NbN₂O₄ octahedron, uneven bonds, angles 70 to 104°]", "Nb3 and Nb4": "4 O at 1.87 to 2.28 Å and 2 N (1 at 1.88 to 1.90 and 1 at 2.21 to 2.22 Å)", "Nb5": "5 O at 1.83 to 2.41 Å and 1 N at 1.87 Å [NbO₅N octahedron, uneven bonds, angles 74 to 107°]", "Nb7": "5 O at 1.83 to 2.38 Å and 1 N at 2.01 Å [NbO₅N octahedron, uneven bonds, angles 71 to 106°]", "Nb8": "5 O (4 at 1.82 to 2.14 and 1 at 2.40 Å) and 1 N at 2.02 Å [NbO₅N octahedron, uneven bonds, angles 70 to 106°]", "O1, O2 and O9": "3 Nb (2 at 1.93 to 2.06 and 1 at 2.35 to 2.40 Å, the nearest two 132 to 135° apart)", "O3, O7, O8, O11, O12, O17 and O18": "1 Nb at 1.82 to 1.89 Å and 2 Y at 2.26 to 2.42 Å", "O4 and O6": "2 Nb (1 at 1.97 to 1.98 and 1 at 2.25 to 2.28 Å) and 2 Y at 2.30 to 2.51 Å", "O5": "2 Nb at 1.98 and 2.20 Å and 2 Y at 2.31 and 2.52 Å", "O10": "3 Nb (1 at 1.88, 1 at 2.13 and 1 at 2.41 Å, the nearest two 138° apart)", "O13, O14, O15 and O16": "2 Nb at 1.98 to 2.15 Å and 2 Y (1 at 2.28 to 2.33 and 1 at 2.59 to 2.72 Å)", "O19": "3 Nb (1 at 1.85, 1 at 2.20 and 1 at 2.49 Å, the nearest two 139° apart)", "O20": "3 Nb (1 at 2.00, 1 at 2.08 and 1 at 2.24 Å)", "N1": "1 Nb at 1.77 Å and 2 Y at 2.31 and 2.36 Å", "N2": "2 Nb at 1.87 and 2.05 Å (115° apart) and 2 Y at 2.32 and 2.54 Å", "N3 and N4": "3 Nb at 1.88 to 2.22 Å"}, "shortest_distances_of_other_pairs_Å": {"Y–Nb": 3.27, "Nb–Nb": 3.3, "Y–Y": 3.66}, "lowest_mixture_of_other_formulas": [{"formula": "YNbO4", "space_group": "C2/c", "share_of_atoms": 0.667, "formation_energy_eV_per_atom": -3.463, "structure_is_from": "the Materials Project"}, {"formula": "NbON", "space_group": "P2_1/c", "share_of_atoms": 0.333, "formation_energy_eV_per_atom": -1.989, "structure_is_from": "the Materials Project"}], "energy_above_that_mixture_meV_per_atom": 59}, "structure": {"cell": {"a": 5.247, "b": 5.651, "c": 14.889, "alpha": 90.03, "beta": 89.9, "gamma": 89.58}, "sites": [["Y", "1a", 0, 0, 0], ["Y", "1a", -0.0007, 0.5036, 0.4956], ["Y", "1a", 0.4774, 0.9722, 0.4978], ["Y", "1a", 0.4821, 0.4719, 0.9998], ["Nb", "1a", 0.0491, 0.5434, 0.8291], ["Nb", "1a", 0.0604, 0.0406, 0.659], ["Nb", "1a", 0.4412, 0.4334, 0.3247], ["Nb", "1a", 0.441, 0.9338, 0.1699], ["Nb", "1a", 0.5343, 0.4213, 0.6566], ["Nb", "1a", 0.5589, 0.9217, 0.833], ["Nb", "1a", 0.9214, 0.5497, 0.1638], ["Nb", "1a", 0.9215, 0.05, 0.3307], ["O", "1a", 0.1087, 0.877, 0.2386], ["O", "1a", 0.1105, 0.3779, 0.2537], ["O", "1a", 0.158, 0.3235, 0.9126], ["O", "1a", 0.1982, 0.6798, 0.088], ["O", "1a", 0.2781, 0.7952, 0.9072], ["O", "1a", 0.2007, 0.1793, 0.4034], ["O", "1a", 0.3233, 0.1504, 0.0821], ["O", "1a", 0.3219, 0.6518, 0.4095], ["O", "1a", 0.3756, 0.5962, 0.7597], ["O", "1a", 0.3815, 0.0921, 0.7443], ["O", "1a", 0.659, 0.1435, 0.9148], ["O", "1a", 0.6606, 0.6444, 0.58], ["O", "1a", 0.7572, 0.1674, 0.5937], ["O", "1a", 0.7743, 0.666, 0.9084], ["O", "1a", 0.7096, 0.3067, 0.4061], ["O", "1a", 0.7096, 0.8064, 0.0871], ["O", "1a", 0.8183, 0.8294, 0.4117], ["O", "1a", 0.8212, 0.328, 0.0813], ["O", "1a", 0.864, 0.3727, 0.7457], ["O", "1a", 0.8806, 0.8649, 0.764], ["N", "1a", 0.1589, 0.8125, 0.5852], ["N", "1a", 0.264, 0.2926, 0.5917], ["N", "1a", 0.6078, 0.6205, 0.2368], ["N", "1a", 0.6102, 0.121, 0.255]], "relaxed_in": "r²SCAN", "before_relaxation": {"source": "a calculated one from the Materials Project", "space_group": "P1", "cell": {"a": 5.292, "b": 5.85, "c": 15.038, "alpha": 89.93, "beta": 89.98, "gamma": 89.21}, "sites": [["Y", "1a", 0, 0, 0], ["Y", "1a", 0.0002, 0.5076, 0.4933], ["Y", "1a", 0.4734, 0.9406, 0.498], ["Y", "1a", 0.476, 0.4375, 0.999], ["Nb", "1a", 0.0181, 0.5318, 0.828], ["Nb", "1a", 0.0324, 0.0284, 0.6596], ["Nb", "1a", 0.4642, 0.4138, 0.3228], ["Nb", "1a", 0.4638, 0.9138, 0.1707], ["Nb", "1a", 0.5045, 0.4001, 0.6572], ["Nb", "1a", 0.5288, 0.9023, 0.8328], ["Nb", "1a", 0.9426, 0.5375, 0.1629], ["Nb", "1a", 0.9436, 0.0381, 0.3296], ["O", "1a", 0.1306, 0.8594, 0.2399], ["O", "1a", 0.1318, 0.3608, 0.2515], ["O", "1a", 0.14, 0.3216, 0.9145], ["O", "1a", 0.2319, 0.6528, 0.0904], ["O", "1a", 0.2339, 0.7921, 0.903], ["O", "1a", 0.238, 0.1499, 0.3992], ["O", "1a", 0.3334, 0.1205, 0.0802], ["O", "1a", 0.3347, 0.622, 0.4104], ["O", "1a", 0.3426, 0.5845, 0.757], ["O", "1a", 0.3491, 0.0795, 0.7459], ["O", "1a", 0.6431, 0.114, 0.9163], ["O", "1a", 0.6432, 0.6082, 0.5767], ["O", "1a", 0.7107, 0.1299, 0.6002], ["O", "1a", 0.7288, 0.6383, 0.9048], ["O", "1a", 0.7475, 0.3021, 0.4015], ["O", "1a", 0.7471, 0.8034, 0.0911], ["O", "1a", 0.8259, 0.8271, 0.4121], ["O", "1a", 0.8297, 0.3249, 0.0791], ["O", "1a", 0.833, 0.3547, 0.7477], ["O", "1a", 0.8482, 0.844, 0.7615], ["N", "1a", 0.1413, 0.8125, 0.5814], ["N", "1a", 0.2186, 0.2902, 0.5956], ["N", "1a", 0.6283, 0.6066, 0.2379], ["N", "1a", 0.6319, 0.1081, 0.2522]]}}, "notes_on_the_results": {"notes": ["DFT reaches this structure both by itself and after a learned potential has taken the relaxation's first steps. No distortion of lower symmetry was looked for, except any that an order of spins or orbitals brings, so the crystal may be unstable against one.", "Through their 8 O, Y1 and Y4 each share edges with 4 Y and 4 Nb, and corners with 4 Nb. Through their 6 O and 2 N, Y2 and Y3 each share edges with 4 Y and 4 Nb, and corners with 4 Nb. Through its 4 to 6 O and 0 to 2 N, each Nb shares edges with 2 Y and 2 Nb, and corners with 2 Y and 4 Nb (Nb–O/N–Nb 120 to 139°).", "Another structure of this formula, one from the Materials Project in space group P1 too, lies 5 meV per atom above the crystal, which counts as a tie, and has nearly the same volume.", "No moments survive from a start with parallel spins.", "The band gap is direct, at the zone-boundary point k = (0, 0, 0.5). The valence bands are as high at Γ, to within 0.01 eV. Here k is in the reciprocal axes of the conventional cell."]}, "run_times": {"relaxation_and_ground_state": ["The learned potential PET-MAD, first guess at the structure, which DFT may not use (36 atoms): 16 s on 4 vCPUs (Intel Xeon).", "r²SCAN single point, 3 runs (36 atoms): from 26 s to 30 s (both of those: 24 k-points, spin-polarised) on 16 vCPUs (AMD EPYC), summing to 84 s.", "r²SCAN relaxation, 2 runs (36 atoms, 7 steps): 26 s (12 k-points) and 82 s (24 k-points) on 4 vCPUs.", "r²SCAN single point with band energies (36 atoms, 24 k-points, bands at 82 k-points): 4.5 min on 4 vCPUs (Intel Xeon Platinum 8259CL).", "r²SCAN single point with band energies (36 atoms, 24 k-points, bands at 51 k-points): 4 s on one H100 GPU.", "r²SCAN single point with band energies (36 atoms, 24 k-points, bands at 15 k-points): 12 s on 16 vCPUs (AMD EPYC).", "Together these used 52 vCPU-minutes and 4 s of an H100."]}}